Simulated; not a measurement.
{"formula": "LiNi3Ge", "space_group": "Cmcm", "property": "electric field gradients and quadrupole couplings", "method": {"name": "r²SCAN", "program": "our DFT code", "known_error": "In our tests on 74 crystals, 83 quadrupole couplings of various elements lay typically 10% from the measured ones, and within 25% four times in five, though small ones can be far off."}, "notes": ["The gradients are for atoms at rest. Vzz is the tensor's principal value of largest size. A coupling is the size of eQVzz/h, for the isotope's tabulated quadrupole moment Q (Stone, IAEA, INDC(NDS)-0833, 2021). A site's number counts its element's sites in the structure's order."], "caution": "Some of these results are doubtful; see the notes after them.", "values": {"sites": {"Li": {"Vzz_1e21_V_per_m2": -0.09, "asymmetry": 0.13, "Vzz_axis": "along b", "isotope": "7Li", "quadrupole_coupling_size_MHz": 0.088, "highest_NQR_line_MHz": 0.044}, "Ni1": {"Vzz_1e21_V_per_m2": -2.31, "asymmetry": 0.37, "isotope": "61Ni", "quadrupole_coupling_size_MHz": 9.06, "highest_NQR_line_MHz": 4.63}, "Ni2": {"Vzz_1e21_V_per_m2": 1.92, "asymmetry": 0.08, "isotope": "61Ni", "quadrupole_coupling_size_MHz": 7.53, "highest_NQR_line_MHz": 3.77}, "Ni3": {"Vzz_1e21_V_per_m2": -2.26, "asymmetry": 0.01, "isotope": "61Ni", "quadrupole_coupling_size_MHz": 8.85, "highest_NQR_line_MHz": 4.43}, "Ge": {"Vzz_1e21_V_per_m2": 0.63, "asymmetry": 0.2, "isotope": "73Ge", "quadrupole_coupling_size_MHz": 2.98, "highest_NQR_line_MHz": 0.495}}}, "structure": {"cell": {"a": 3.695, "b": 15.941, "c": 3.702}, "sites": [["Li", "4c", 0, 0.1491, 0.25], ["Ni", "4c", 0, 0.5512, 0.25], ["Ni", "4c", 0, 0.7504, 0.25], ["Ni", "4c", 0, 0.9485, 0.25], ["Ge", "4c", 0, 0.3502, 0.25]], "relaxed_in": "r²SCAN", "starting_structure": "a calculated one from the Alexandria database"}, "ground_state": {"method": "r²SCAN", "program": "our DFT code", "energy_above_hull_meV_per_atom": 35, "magnetic_order": "none"}, "notes_on_the_results": {"notes": ["The gradient at Ni1, Ni2 and Ni3 is less sure than the known error says. In our repeats of gradients over 0.3 × 10²¹ V/m² that passed our other checks, our DFT code's and VASP's sizes differed by over a quarter at 17 of 48 sites of Ni and 12 of 44 of Ir, against 4% of all others.", "At Ni1, Ni2, Ni3 and Ge, a coarser mesh of k-points may change the gradient by up to a quarter, or by 0.04 × 10²¹ V/m² where it is small."]}, "run_times": {"this_property": ["Our DFT code, r²SCAN single point with electric field gradients, 2 runs (10 atoms): 10 s (1,760 k-points) and 42 s (3,960 k-points) on 16 vCPUs."]}}